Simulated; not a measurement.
{"material": "amorphous Ta₀.₆Ca₀.₄O₁.₉ on GaN", "family": "amorphous insulators on GaN and silicon carbide", "design": {"channel": "GaN", "host": "Ta", "guest": "Ca", "share": 0.4, "nitrogen": 0}, "what": "one cell of amorphous Ta₀.₆Ca₀.₄O₁.₉", "formula": "Ca15Ta22O70", "method": "Quenched from the melt with the learned potential PET-MAD, which also gave the vibrations, and relaxed with its cell in r²SCAN (our DFT code). The gap with vibrations is from one snapshot, so its difference from the gap at rest is noisy. A gap is at Γ. It passes over one filled level for every 20 anions, and up to as many empty ones that are spread over fewer than ten atoms. The optical permittivity is from r²SCAN in VASP.", "check_against_measurements": {"summary": "Barriers for holes were compared with 18 photoemission values from three groups, mostly of simple oxides on GaN. A change of insulator within one group's values was 0.63 eV off, against 1.03 eV for predicting no change, but among the metal oxides alone it was hardly better than predicting no change. Barriers for electrons failed the same check (1.6 eV off, no better than no change), and oxynitrides, the interface's own dipole and the other properties are unchecked.", "properties": {"barrier for holes": {"bar": "missed, with an error in a change of 0.63 eV, where 0.5 was allowed and predicting no change gives 1.03", "least_change_taken_as_resolved": "0.65 eV"}}, "failed": {"barrier for electrons": "an error in a change of 1.63 eV, against a bar of 0.50 and 1.60 for predicting no change"}}, "known_limit": "Against 12 measured cases on GaN and SiC, ten of this method's conduction edges were within about 0.8 eV, as often high as low. MgO's was about 3 eV too low, and that of an oxide of Al and Ti 1.5 eV too high. So a change in the barrier for electrons between insulators was no better than predicting none.", "caveats": ["By our own rule, a cell is partly crystallised if its cations' strongest Bragg peak is over half a perfect crystal's. Glassy ones have 0.15 to 0.4 of it, and some lie between.", "The hybrid's gaps of these glasses can miss those of real films by about 2 eV either way. Silica's is 9.9 eV against a measured 8.9 (Afanas'ev and Stesmans, 2000), and MgO's barriers on GaN are 2.3 eV for holes and 0.1 for electrons, against a measured 1.2 and 2.8 (Supardan and colleagues, 2019)."], "quench_ps": 14.7, "partly_crystallised": false, "density_g_cm3": 5.622, "optical_permittivity_zz": 3.289, "gap_ev": {"r2scan": 4.488, "hse06": 5.583, "dielectric_dependent_pbe0": 6.864, "dielectric_dependent_pbe0_with_vibrations": 6.551}, "cations": {"Ca": {"anions_around": 6.333, "median_bond_angstrom": 2.375}, "Ta": {"anions_around": 5.455, "median_bond_angstrom": 1.965}}, "largest_force_left_ev_angstrom": 0.133, "structure_from_learned_potential": {"lattice_angstrom": [[11.944, 0.0, 0.0], [0.0, 11.944, 0.0], [0.0, 0.0, 11.944]], "sites_fractional": [["Ta", 0.8846, 0.2882, 0.7469], ["Ca", 0.5961, 0.0449, 0.7361], ["Ta", 0.257, 0.0279, 0.6941], ["O", 0.6847, 0.472, 0.4672], ["Ca", 0.9391, 0.9762, 0.1098], ["O", 0.6898, 0.8161, 0.7263], ["Ca", 0.0639, 0.5822, 0.7832], ["O", 0.245, 0.2684, 0.8858], ["O", 0.5732, 0.23, 0.6487], ["O", 0.1071, 0.3999, 0.5249], ["O", 0.6265, 0.7178, 0.4759], ["Ta", 0.4189, 0.2107, 0.5912], ["O", 0.5053, 0.2963, 0.4679], ["O", 0.1625, 0.6897, 0.1511], ["O", 0.7558, 0.5754, 0.7642], ["O", 0.5382, 0.8796, 0.0984], ["O", 0.3551, 0.8028, 0.456], ["O", 0.4006, 0.0845, 0.4892], ["Ca", 0.0062, 0.8035, 0.6195], ["Ta", 0.4217, 0.5111, 0.5887], ["Ca", 0.0392, 0.9396, 0.8577], ["Ca", 0.6385, 0.4197, 0.8104], ["O", 0.2473, 0.5003, 0.8152], ["O", 0.9493, 0.1768, 0.8442], ["Ta", 0.8052, 0.1183, 0.9092], ["O", 0.9877, 0.0308, 0.489], ["O", 0.4132, 0.6548, 0.6646], ["Ca", 0.7576, 0.2028, 0.239], ["Ta", 0.2149, 0.1308, 0.9885], ["O", 0.4198, 0.1045, 0.7129], ["O", 0.9388, 0.7384, 0.7959], ["Ta", 0.4486, 0.9312, 0.4822], ["O", 0.336, 0.8525, 0.2082], ["O", 0.3389, 0.0763, 0.0513], ["O", 0.4073, 0.7075, 0.0109], ["O", 0.1601, 0.6008, 0.3502], ["Ta", 0.9031, 0.517, 0.2595], ["O", 0.8343, 0.7422, 0.5658], ["Ta", 0.2124, 0.2306, 0.2596], ["Ta", 0.2767, 0.7436, 0.5971], ["O", 0.7482, 0.2413, 0.4444], ["O", 0.087, 0.2237, 0.361], ["O", 0.048, 0.5018, 0.1893], ["O", 0.2272, 0.0427, 0.8458], ["Ta", 0.0281, 0.6816, 0.0693], ["Ta", 0.6555, 0.3274, 0.5319], ["O", 0.9534, 0.5107, 0.4101], ["O", 0.3651, 0.2145, 0.2777], ["O", 0.94, 0.2098, 0.6118], ["O", 0.7949, 0.1401, 0.0622], ["Ta", 0.3067, 0.409, 0.9246], ["O", 0.1485, 0.753, 0.5075], ["O", 0.585, 0.4674, 0.26], ["O", 0.9178, 0.9511, 0.6988], ["O", 0.6479, 0.0481, 0.9212], ["O", 0.0111, 0.6032, 0.6044], ["O", 0.5175, 0.9388, 0.3508], ["O", 0.8691, 0.9807, 0.9222], ["O", 0.2554, 0.5712, 0.5625], ["O", 0.7637, 0.9665, 0.522], ["Ca", 0.1942, 0.7951, 0.3176], ["O", 0.7708, 0.3646, 0.6458], ["O", 0.3509, 0.3617, 0.6174], ["Ca", 0.8238, 0.5524, 0.58], ["Ta", 0.0409, 0.0508, 0.342], ["Ta", 0.2138, 0.5366, 0.2077], ["O", 0.5611, 0.9205, 0.589], ["O", 0.2425, 0.3975, 0.2851], ["O", 0.7716, 0.1186, 0.7223], ["O", 0.5944, 0.1033, 0.1754], ["O", 0.7421, 0.7198, 0.9603], ["O", 0.2445, 0.1685, 0.6187], ["Ca", 0.4333, 0.3834, 0.3146], ["Ta", 0.7856, 0.7184, 0.8155], ["Ta", 0.8697, 0.0551, 0.605], ["Ta", 0.1065, 0.5493, 0.4934], ["O", 0.0916, 0.0463, 0.0197], ["O", 0.7686, 0.2918, 0.8622], ["O", 0.5651, 0.6957, 0.2423], ["O", 0.0408, 0.907, 0.283], ["O", 0.4566, 0.4231, 0.9002], ["O", 0.198, 0.0676, 0.2819], ["O", 0.9926, 0.398, 0.7544], ["O", 0.2652, 0.4712, 0.0625], ["O", 0.9204, 0.1041, 0.2636], ["Ta", 0.6423, 0.9959, 0.0783], ["Ca", 0.4089, 0.0344, 0.2205], ["Ca", 0.9471, 0.3088, 0.4432], ["Ta", 0.702, 0.8216, 0.5641], ["O", 0.3538, 0.6133, 0.2225], ["O", 0.4655, 0.5365, 0.4424], ["O", 0.8486, 0.3766, 0.2489], ["O", 0.127, 0.9542, 0.6688], ["O", 0.18, 0.2425, 0.1076], ["O", 0.0561, 0.5831, 0.9605], ["Ca", 0.727, 0.7369, 0.1456], ["Ca", 0.3451, 0.6703, 0.8452], ["O", 0.8926, 0.6442, 0.1469], ["O", 0.7673, 0.6065, 0.3068], ["Ca", 0.166, 0.3245, 0.6879], ["O", 0.3406, 0.8961, 0.6437], ["Ta", 0.4335, 0.7477, 0.1555], ["Ta", 0.6161, 0.5825, 0.3529], ["O", 0.5536, 0.462, 0.6487], ["O", 0.7608, 0.9199, 0.1417], ["O", 0.2017, 0.7337, 0.7352], ["O", 0.0141, 0.8218, 0.013]]}, "structure_after_r2scan": {"lattice_angstrom": [[11.89, -0.306, 0.311], [-0.306, 11.89, 0.202], [0.311, 0.202, 11.933]], "sites_fractional": [["Ta", 0.8896, 0.3092, 0.7483], ["Ca", 0.5526, 0.9692, 0.766], ["Ta", 0.2698, 0.0245, 0.6783], ["O", 0.6703, 0.4569, 0.4708], ["Ca", 0.9387, 0.987, 0.0775], ["O", 0.6654, 0.809, 0.7352], ["Ca", 0.0099, 0.6002, 0.7792], ["O", 0.2521, 0.2614, 0.8555], ["O", 0.5672, 0.2732, 0.6734], ["O", 0.1204, 0.3985, 0.5174], ["O", 0.6629, 0.705, 0.4851], ["Ta", 0.4258, 0.219, 0.6102], ["O", 0.5207, 0.2574, 0.475], ["O", 0.1644, 0.7, 0.1521], ["O", 0.7642, 0.562, 0.7763], ["O", 0.5449, 0.8797, 0.1029], ["O", 0.3415, 0.8119, 0.4739], ["O", 0.3851, 0.0715, 0.5238], ["Ca", 0.9999, 0.8606, 0.5305], ["Ta", 0.4085, 0.5361, 0.6335], ["Ca", 0.0332, 0.894, 0.8324], ["Ca", 0.6263, 0.4014, 0.8153], ["O", 0.3047, 0.4808, 0.8022], ["O", 0.9427, 0.1796, 0.8242], ["Ta", 0.7996, 0.1055, 0.8841], ["O", 0.9892, 0.0885, 0.4685], ["O", 0.3784, 0.6831, 0.6906], ["Ca", 0.7691, 0.1884, 0.236], ["Ta", 0.2314, 0.1223, 0.9554], ["O", 0.4231, 0.1031, 0.7286], ["O", 0.9094, 0.7415, 0.8426], ["Ta", 0.4498, 0.9327, 0.4908], ["O", 0.3398, 0.8549, 0.2107], ["O", 0.3473, 0.0623, 0.0231], ["O", 0.3997, 0.7246, 0.0091], ["O", 0.1652, 0.5879, 0.3489], ["Ta", 0.8958, 0.5121, 0.2534], ["O", 0.8404, 0.7502, 0.6169], ["Ta", 0.2324, 0.236, 0.222], ["Ta", 0.2502, 0.7578, 0.62], ["O", 0.7671, 0.2215, 0.4614], ["O", 0.0921, 0.233, 0.3124], ["O", 0.0476, 0.5129, 0.1747], ["O", 0.203, 0.0211, 0.8263], ["Ta", 0.0392, 0.6843, 0.0641], ["Ta", 0.6679, 0.3134, 0.5357], ["O", 0.9523, 0.5076, 0.3969], ["O", 0.3679, 0.2197, 0.2821], ["O", 0.9369, 0.23, 0.6156], ["O", 0.7942, 0.1218, 0.0437], ["Ta", 0.3184, 0.3885, 0.9355], ["O", 0.1298, 0.7305, 0.5136], ["O", 0.5443, 0.4644, 0.287], ["O", 0.9575, 0.9806, 0.6751], ["O", 0.6444, 0.0271, 0.9195], ["O", 0.9806, 0.5691, 0.6003], ["O", 0.5027, 0.9589, 0.3511], ["O", 0.8751, 0.976, 0.8993], ["O", 0.2341, 0.5783, 0.5937], ["O", 0.8031, 0.9502, 0.5138], ["Ca", 0.2031, 0.7842, 0.3294], ["O", 0.7757, 0.3715, 0.6438], ["O", 0.3664, 0.3709, 0.6047], ["Ca", 0.7976, 0.5629, 0.5741], ["Ta", 0.0478, 0.0607, 0.3226], ["Ta", 0.2151, 0.5405, 0.1961], ["O", 0.5797, 0.9215, 0.5748], ["O", 0.2477, 0.3975, 0.2607], ["O", 0.7537, 0.086, 0.7145], ["O", 0.6053, 0.1005, 0.1771], ["O", 0.6923, 0.6995, 0.9624], ["O", 0.2537, 0.1801, 0.6321], ["Ca", 0.3988, 0.3829, 0.3792], ["Ta", 0.7593, 0.7084, 0.8232], ["Ta", 0.8722, 0.0733, 0.6003], ["Ta", 0.102, 0.5518, 0.499], ["O", 0.099, 0.088, 0.0306], ["O", 0.7642, 0.2801, 0.8561], ["O", 0.5605, 0.6964, 0.2522], ["O", 0.0564, 0.9043, 0.347], ["O", 0.4669, 0.3776, 0.9348], ["O", 0.2003, 0.0731, 0.2436], ["O", 0.0062, 0.4082, 0.7769], ["O", 0.2673, 0.4982, 0.0414], ["O", 0.9246, 0.0792, 0.241], ["Ta", 0.6577, 0.996, 0.0811], ["Ca", 0.4111, 0.0376, 0.2049], ["Ca", 0.972, 0.3057, 0.437], ["Ta", 0.7116, 0.8212, 0.5739], ["O", 0.3523, 0.6191, 0.2226], ["O", 0.465, 0.5597, 0.4799], ["O", 0.848, 0.3667, 0.2416], ["O", 0.1727, 0.926, 0.6044], ["O", 0.2542, 0.2665, 0.0626], ["O", 0.0953, 0.6145, 0.9414], ["Ca", 0.7262, 0.7251, 0.1419], ["Ca", 0.2852, 0.6594, 0.8829], ["O", 0.8912, 0.6372, 0.1294], ["O", 0.7548, 0.5884, 0.2971], ["Ca", 0.1799, 0.3444, 0.6923], ["O", 0.3648, 0.895, 0.674], ["Ta", 0.4343, 0.7541, 0.1514], ["Ta", 0.5979, 0.5817, 0.3609], ["O", 0.5374, 0.5165, 0.6995], ["O", 0.7677, 0.9095, 0.1394], ["O", 0.1613, 0.7497, 0.7543], ["O", 0.0291, 0.8324, 0.0217]]}, "run_times": ["r²SCAN and HSE06 on the channel's crystal in our DFT code (4 atoms): 11 s on 16 vCPUs (Intel Xeon).", "melt, quench and vibrations of the glass with PET-MAD, 6 runs (107 atoms): 1,321 to 2,047 s each on 4 vCPUs (AMD EPYC).", "r²SCAN relaxation of the glass in our DFT code, 6 runs (107 atoms): 217 to 996 s each on 16 vCPUs (AMD EPYC, Intel Xeon).", "levels of the glass in our DFT code, once with HSE06 and twice with dielectric-dependent PBE0, 6 runs (107 atoms): 280 to 1,540 s each on 16 vCPUs (AMD EPYC, Intel Xeon).", "melt and quench of the insulator on the channel with PET-MAD, 10 runs (284 atoms): 825 to 2,512 s each on 16 vCPUs (AMD EPYC, Intel Xeon).", "r²SCAN relaxation of the stack in our DFT code, 10 runs (374 atoms): 382 to 1,075 s each on 16 vCPUs (AMD EPYC, Intel Xeon)."]}